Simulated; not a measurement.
{"formula": "C12H11CdCl2N5O3", "space_group": "P-1", "property": "vacancy", "of": {"defect": "Cl vacancy", "charge": 0}, "method": {"name": "r²SCAN+rVV10 supercell, relaxed in a fixed cell", "program": "dft", "known_error": "In 25 pure metals the vacancy's energy was 0.3 eV from the measured one on average and up to 1.1 eV off, and five vacancies other than O's in compounds with a gap were 0.2 to 1.1 eV too low; no alloy or metallic compound was checked, and of magnetic compounds only two oxides, whose O vacancies were 0.3 and 0.9 eV too high."}, "notes": ["Only the neutral defect was calculated, though in a crystal with a gap a charged one may cost less.", "An element's sites are numbered in the order in which the structure lists them.", "The remaining notes are on the crystal's structure and ground state.", "The gap in r²SCAN+rVV10 is typically 20 to 30% too narrow, by our tests."], "values": {"formation_energy_with_its_atom_put_in_its_element_eV": null, "element_as": null, "change_of_net_moment_muB": null}, "structure": {"cell": {"a": 7.153, "b": 9.149, "c": 11.325, "alpha": 82.58, "beta": 90.02, "gamma": 88.43}, "sites": [["Cd", "2i", 0.2498, 0.4171, 0.4957], ["C", "2i", 0.0755, -0.0003, 0.7284], ["C", "2i", 0.1076, 0.144, 0.6801], ["C", "2i", 0.1283, 0.8873, 0.6631], ["C", "2i", 0.2132, 0.9217, 0.5531], ["C", "2i", 0.2231, 0.5755, 0.076], ["C", "2i", 0.2272, 0.4652, 0.0018], ["C", "2i", 0.2421, 0.0693, 0.511], ["C", "2i", 0.3167, 0.5173, 0.8956], ["C", "2i", 0.3318, 0.8314, 0.0662], ["C", "2i", 0.3369, 0.1101, 0.3976], ["C", "2i", 0.367, 0.6598, 0.9068], ["C", "2i", 0.4713, 0.7624, 0.8233], ["O", "2i", 0.0862, 0.2894, 0.1288], ["O", "2i", 0.1642, 0.2381, 0.9527], ["O", "2i", 0.5039, 0.8901, 0.8353], ["N", "2i", 0.1548, 0.3224, 0.0296], ["N", "2i", 0.1873, 0.1776, 0.5743], ["N", "2i", 0.3072, 0.6928, 0.0175], ["N", "2i", 0.3727, 0.2472, 0.3692], ["N", "2i", 0.4676, 0.3042, 0.2734], ["H", "2i", 0.0103, 0.9755, 0.8147], ["H", "2i", 0.0692, 0.2366, 0.7268], ["H", "2i", 0.1026, 0.7737, 0.6969], ["H", "2i", 0.1651, 0.5759, 0.164], ["H", "2i", 0.2569, 0.836, 0.5002], ["H", "2i", 0.2589, 0.9215, 0.0109], ["H", "2i", 0.2756, 0.8182, 0.156], ["H", "2i", 0.3383, 0.4559, 0.8215], ["H", "2i", 0.3775, 0.0249, 0.3436], ["H", "2i", 0.4796, 0.8558, 0.0693], ["H", "2i", 0.4841, 0.4142, 0.2739], ["Cl", "2i", 0.0463, 0.5256, 0.648], ["Cl", "2i", 0.433, 0.6217, 0.3687]], "relaxed_in": "r²SCAN+rVV10", "starting_structure": "a measured one from the Crystallography Open Database"}, "ground_state": {"method": "r²SCAN+rVV10", "program": "dft", "energy_above_hull_meV_per_atom": 327, "magnetic_order": "none"}, "notes_on_the_results": {"notes": ["Its energy isn't settled. Of the 91 atoms over 5.0 Å away, it moves 1 by more than the 0.5 Å that is allowed. The largest such move is O's 0.55 Å, so the supercell may be too small for it, or the crystal unstable. In a supercell of 136 atoms that repeats every 11.5 Å, the calculation gave 3.21 eV for the vacancy on Cl1, against Cl₂ molecules. That is after 0.07 eV was taken off, by an estimate, for electrons or holes that crowd the bands. The cell's net moment changed by 0.99 μB. A lone vacancy's energy in this crystal may be very different, so nothing here counts as a value. A learned potential (PET-OMat) gave DFT its first guess.", "The remaining notes are on the crystal's structure and ground state.", "Its volume ends 6% smaller than in the measured structure from which it began. The calculation leaves out thermal and zero-point expansion."]}, "run_times": {"this_property": ["The learned potential PET-OMat, relaxations of a supercell with a vacancy (135 atoms, 2 defect positions): 7.8 min on 16 vCPUs (Intel Xeon).", "r²SCAN+rVV10 relaxation in a fixed cell, 9 runs (8 k-points): from 64 s (135 atoms, spin-polarised, 5 steps) to 4.0 min (135 atoms, spin-polarised, 6 steps) on 16 vCPUs, summing to 16 min.", "r²SCAN+rVV10 single point, 13 runs: from 16 s (68 atoms, 16 k-points) to 1.9 min (135 atoms, 8 k-points, spin-polarised) on 16 vCPUs, summing to 13 min.", "Together these used 9.8 vCPU-hours.", "Its runs, timed or not, include those on the perfect crystal, but not any shared ones behind its element's energy."]}}